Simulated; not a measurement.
{"formula": "ZrWMoO8", "space_group": "P3m1", "property": "phonon spectrum", "method": {"name": "harmonic phonons by finite displacements in r²SCAN+rVV10", "program": "Our DFT code for the forces and phonopy 4.13 for the dynamical matrices, with our own scripts for the force constants, their interpolation and the sums", "known_error": "In our tests of r²SCAN, 11 of 136 crystals with a measured structure had an imaginary mode, and in 7 crystals whose lowest mode was at 20i to 73i cm⁻¹, VASP's lay within 9 cm⁻¹ of it. Those tests had phonopy's usual interpolation, and not this one, which hasn't been tested against measurement. It's least sure for the softest sound waves, which it can make too stiff or too soft, above all in layers, chains or molecules."}, "notes": ["The LO–TO splitting is from Born charges and ε∞ found by perturbation theory in our DFT code with r²SCAN.", "The zone's boundary is listed only where a wave doubles the cell.", "A negative frequency is an imaginary one.", "Wavevectors q are in the reciprocal axes of the conventional cell.", "The values leave out spin–orbit coupling.", "The remaining notes are on the crystal's structure and ground state.", "In a wide-gap oxide of Ti, V, Nb, Ta, Mo or W, the gap in r²SCAN+rVV10 is typically 0 to 15% below the measured edge of absorption, by our tests."], "caution": "Some of these results are doubtful; see the notes after them.", "values": {"has_imaginary_modes": true, "most_imaginary_frequency_cm-1": -31, "most_imaginary_at": "q = (1/4, 1/4, 1/2)", "highest_frequency_cm-1": 1040, "optical_frequencies_at_gamma_cm-1": [27, 27, 111, 140, 140, 151, 156, 156, 171, 220, 220, 229, 288, 288, 311, 328, 328, 344, 344, 345, 359, 359, 756, 756, 781, 781, 890, 952, 1003, 1039], "frequencies_at_zone_boundary_cm-1": {"L": [-11, 55, 71, 77, 108, 123, 135, 151, 155, 161, 187, 207, 222, 227, 251, 258, 269, 287, 287, 308, 330, 346, 357, 368, 370, 757, 770, 786, 900, 907, 1000, 1008, 1027], "A": [34, 50, 50, 66, 66, 112, 132, 132, 134, 162, 162, 170, 226, 229, 229, 272, 272, 291, 291, 331, 360, 360, 370, 370, 378, 756, 756, 781, 781, 936, 1001, 1010, 1039], "M": [44, 63, 67, 84, 91, 110, 130, 149, 159, 184, 184, 215, 227, 229, 247, 264, 270, 294, 301, 327, 331, 339, 343, 370, 383, 759, 762, 784, 911, 922, 995, 1013, 1029]}, "dispersion_cm-1": {"(ζ, 0, 0)": {"ζ = 0": [0, 0, 0, 27, 27, 111, 140, 141, 151, 156, 156, 171, 220, 229, 284, 288, 299, 311, 328, 328, 344, 345, 352, 359, 372, 756, 777, 781, 890, 952, 982, 1003, 1039], "ζ = 1/12*": [-6, 7, 24, 34, 41, 110, 140, 142, 150, 155, 157, 174, 220, 229, 282, 287, 301, 309, 326, 328, 341, 342, 350, 360, 375, 756, 776, 781, 891, 950, 984, 1003, 1038], "ζ = 1/4*": [21, 35, 55, 70, 81, 103, 138, 145, 152, 160, 169, 194, 223, 226, 269, 279, 292, 315, 316, 321, 332, 334, 346, 366, 382, 758, 769, 782, 899, 938, 991, 1006, 1035], "ζ = 1/2": [44, 63, 67, 84, 91, 110, 130, 149, 159, 184, 184, 215, 227, 229, 247, 264, 270, 294, 301, 327, 331, 339, 343, 370, 383, 759, 762, 784, 911, 922, 995, 1013, 1029]}, "(ζ, ζ, 0)": {"ζ = 0": [0, 0, 0, 27, 27, 111, 140, 141, 151, 156, 156, 171, 220, 229, 284, 288, 299, 311, 328, 328, 344, 345, 352, 359, 372, 756, 777, 781, 890, 952, 982, 1003, 1039], "ζ = 1/24*": [-7, 10, 18, 34, 38, 110, 140, 141, 150, 155, 157, 174, 220, 229, 283, 287, 301, 310, 327, 328, 342, 343, 350, 359, 375, 756, 776, 781, 891, 950, 983, 1003, 1038], "ζ = 1/3*": [51, 73, 80, 91, 93, 114, 143, 146, 152, 170, 215, 216, 230, 235, 244, 254, 278, 279, 299, 317, 327, 332, 355, 368, 391, 761, 765, 777, 915, 919, 996, 1019, 1023], "ζ = 1/2": [44, 63, 67, 84, 91, 110, 130, 149, 159, 184, 184, 215, 227, 229, 247, 264, 270, 294, 301, 327, 331, 339, 343, 370, 383, 759, 762, 784, 911, 922, 995, 1013, 1029]}, "(0, 0, ζ)": {"ζ = 0": [0, 0, 0, 27, 27, 111, 140, 140, 151, 156, 156, 171, 220, 220, 234, 288, 288, 328, 328, 344, 344, 344, 359, 359, 369, 756, 756, 781, 781, 952, 992, 1010, 1039], "ζ = 1/24*": [-2, -2, 5, 29, 29, 111, 140, 140, 151, 156, 156, 171, 220, 220, 234, 288, 288, 327, 327, 344, 345, 345, 359, 359, 369, 756, 756, 781, 781, 951, 992, 1010, 1039], "ζ = 1/4*": [27, 27, 27, 55, 55, 111, 138, 138, 142, 156, 156, 171, 226, 226, 231, 276, 276, 310, 310, 337, 353, 353, 366, 366, 374, 756, 756, 781, 781, 943, 996, 1010, 1040], "ζ = 1/2": [34, 50, 50, 66, 66, 112, 132, 132, 134, 162, 162, 170, 226, 229, 229, 272, 272, 291, 291, 331, 360, 360, 370, 370, 378, 756, 756, 781, 781, 936, 1001, 1010, 1039]}}, "density_of_states": {"bin_width_cm-1": 100, "percent_of_modes": [14, 20, 21, 20, 0, 0, 0, 9, 2, 6, 7], "percent_imaginary": 0.6}, "mean_frequency_cm-1": null, "zero_point_energy_meV_per_atom": null, "vibrational_entropy_J_per_K_mol_atoms": null, "isochoric_heat_capacity_J_per_K_mol_atoms": null}, "structure": {"cell": {"a": 5.938, "c": 5.476}, "sites": [["Zr", "1a", 0, 0, 0], ["W", "1b", "1/3", "2/3", 0.3131], ["Mo", "1c", "2/3", "1/3", 0.689], ["O", "1b", "1/3", "2/3", 0.6272], ["O", "1c", "2/3", "1/3", 0.3783], ["O", "3d", 0.1671, 0.8329, 0.2132], ["O", "3d", 0.832, 0.168, 0.7893]], "relaxed_in": "r²SCAN+rVV10", "starting_structure": "a calculated one from the Materials Project"}, "ground_state": {"method": "r²SCAN+rVV10", "program": "our DFT code", "energy_above_hull_meV_per_atom": 58, "magnetic_order": "none"}, "notes_on_the_results": {"notes": ["The force constants are from frozen waves at 4 distinct wavevectors, on a superlattice that is at least 10 Å across. One more wave was calculated, where the interpolation was imaginary.", "For the interpolation, each force constant, apart from the dipoles' part, which is summed by Ewald's method, is shared among its pair's periodic images, with weights that fall as the seventh power of their distance, and the shares are then adjusted to meet Born and Huang's conditions of rotational invariance and zero stress. That leaves the modes at the superlattice's own wavevectors as they were calculated.", "Calculated apart, the lowest mode is 31i cm⁻¹ at q = (1/4, 1/4, 1/2), where the interpolation gives 25i.", "There are imaginary modes at 2 of the 5 wavevectors that were calculated. The lowest calculated mode is 31i cm⁻¹ at q = (1/4, 1/4, 1/2). It has 54% of its kinetic energy on O, 23% on Zr and 14% on W. O moves furthest. So the crystal would distort at 0 K, unless zero-point motion prevents it. Heat can make such a structure stable, which harmonic phonons can't show.", "The optical frequencies at Γ are without the shift of the longitudinal modes, which takes none above the highest.", "The sums over the modes don't count as values, since they need every mode to be real. With every imaginary mode, which is 0.6% of all, taken as a real one of the same size, the sums over the zone give a mean frequency of 379 cm⁻¹, a zero-point energy of 70.4 meV per atom, and at 298 K an entropy of 23.4 and a heat capacity of 18.6 J/(K·mol of atoms). The lowest gap in the spectrum runs from 391 to 756 cm⁻¹.", "The dispersion's lines are in the reciprocal axes of the conventional cell, and run from Γ up to the wave that doubles the primitive cell. A point with * is interpolated, which is least sure for the lowest branches, and can make a real mode imaginary, or an imaginary one real. At ζ = 0 the longitudinal modes have their shift for that direction. Here the interpolation may well make the lowest modes too soft.", "The remaining notes are on the crystal's structure and ground state.", "The crystal's relaxation moved far from the starting structure.", "Another structure of this formula, one from the Materials Project in space group R3, lies 19 meV per atom below the crystal."]}, "run_times": {"this_property": ["Our DFT code, r²SCAN+rVV10 single point, 20 runs (11 atoms, 72 k-points): 14 to 19 s each on 4 vCPUs (AMD EPYC), summing to 5.5 min.", "Our DFT code, r²SCAN+rVV10 single point, 66 runs: from 5 s (22 atoms, 36 k-points) to 25 s (44 atoms, 18 k-points) on 16 vCPUs (AMD EPYC), summing to 13 min.", "Our DFT code, r²SCAN DFPT permittivity and Born charges with their ground state (11 atoms, 80 k-points, further k-points of its own for the field's response): 12 s on 16 vCPUs (AMD EPYC).", "phonopy, phonon spectrum and thermal properties from given force constants (11 atoms): 8 s on 4 vCPUs (Intel Xeon).", "phonopy, phonon spectrum and thermal properties from given force constants (11 atoms): 21 s on 1 vCPU (Intel Xeon).", "phonopy, phonon density of states from given force constants (11 atoms): 8 s on 1 vCPU (Intel Xeon).", "phonopy, phonon dispersion from given force constants (11 atoms): 1 s on 1 vCPU (Intel Xeon).", "Together these used 3.9 vCPU-hours."]}}